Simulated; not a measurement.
{"formula": "Hf", "space_group": "P6/mmm", "property": "lattice thermal conductivity", "of": {"temperature_K": 300}, "method": {"name": "the phonons' Boltzmann equation with three-phonon, four-phonon and isotope scattering but none by electrons, and wave-like tunnelling between branches, on forces from r²SCAN", "program": "The DFT code, phono3py 4.13 and FourPhonon 1.3, with our own scripts for the force constants", "known_error": "In our test on six metals, against the lattice's part in published calculations that have the electrons' scattering, three came within 15% and three were about 2 to 4 times too high, and four carbides and nitrides that we checked for their high values were 4 to 9 times too high."}, "notes": ["The conductivity is a mean over directions, for the perfect lattice as it is at 0 K, whether or not that survives to this temperature.", "The force constants were fitted to the forces in 78 randomly displaced supercells.", "In r²SCAN the crystal has no gap, or one of under 0.1 eV. Heat that electrons carry, which is most of a good metal's, is left out, and so is their scattering of phonons. In our test, InAs, InSb and black phosphorus, whose calculated gaps are under 0.1 eV, came within 13% of their measured conductivities. Cu, TiC and θ-TaN came within 15% of the lattice's part in published calculations that have that scattering, but W was 4 times as high. Al was about 2 to 3.5 times as high as published even without it. TiN, HfN, TaC and NbC, which were checked for their high values, were 4 to 9 times as high as published lattice parts.", "The strongest bonds set the cubic forces' share, which says little of a loosely held atom.", "The carriers' medians are weighted by the heat that each mode carries, and that of the free path needn't be the product of the other two. These medians follow whichever modes still carry the heat, so more scattering can raise them.", "The carriers' speed along a direction is only its part that way, and the figures that name no direction are of the mean.", "Branches are counted from the lowest at each wavevector.", "The phonons' mesh has 5,625 wavevectors, and a listed mode's share of the heat is that of all its equivalent wavevectors together. The modes nearest Γ also stand for the longer waves that the mesh misses, so their shares, and those of the lowest frequencies, depend on the mesh.", "Tunnelling between branches is in the conductivity, and is left out of the shares of the heat and of the medians. Tunnelling isn't calculated again for any figure in grains, with one isotope or without four-phonon scattering.", "The grains' walls are taken to scatter every phonon.", "The heat capacity and the diffusivity too are the vibrations' alone.", "The supercells' electrons are smeared by 0.2 eV, which weakens any anomaly that comes from the Fermi surface.", "Wavevectors q are in the reciprocal axes of the conventional cell.", "The values leave out spin–orbit coupling."], "caution": "Some of these results are doubtful; see the notes after them.", "structure": {"cell": {"a": 4.974, "c": 3.089}, "sites": [["Hf", "1a", 0, 0, 0], ["Hf", "2d", "1/3", "2/3", 0.5]], "relaxed_in": "r²SCAN", "starting_structure": "a calculated one from the Open Quantum Materials Database"}, "values": {"conductivity_W_per_m_K": 9.9, "conductivity_by_axis_W_per_m_K": {"a": 6.6, "b": 6.6, "c": 16}, "isotopically_pure_conductivity_W_per_m_K": 10, "conductivity_in_100_nm_grains_W_per_m_K": 6.9, "lattice_thermal_diffusivity_mm2_per_s": 5.4, "isochoric_heat_capacity_MJ_per_m3_K": 1.84, "heat_carriers": {"median_free_path_nm": 30, "median_speed_km_per_s": 2.0, "median_lifetime_ps": 16, "percent_of_heat_capacity_that_carries_half_the_heat": 5.8}, "heat_carriers_along_the_best_direction": {"median_speed_km_per_s": 1.9, "median_lifetime_ps": 18, "percent_of_heat_capacity_that_carries_half_the_heat": 3.3}, "heat_carriers_along_the_worst_direction": {"median_speed_km_per_s": 1.4, "median_lifetime_ps": 13, "percent_of_heat_capacity_that_carries_half_the_heat": 2.8}, "frequency_below_which_heat_is_carried_cm-1": {"50%": 93, "90%": 122}, "percent_of_heat_by_frequency_cm-1": {"0 to 20": 10, "20 to 40": 11, "40 to 60": 9, "60 to 80": 9, "80 to 100": 21, "100 to 120": 28, "120 to 140": 9, "over 140": 2}, "percent_of_heat_by_branch": {"1": 9, "2": 15, "3": 17, "4": 14, "5": 20, "6": 14, "7 to 9": 10}, "modes_that_carry_the_most_heat": [{"branch": 3, "at": "q = (1/15, 0, 0)", "equivalent_wavevectors": 6, "frequency_cm-1": 20, "speed_km_per_s": 3.8, "lifetime_ps": 140, "percent_of_heat": 2.5}, {"branch": 3, "at": "q = (0, 0, 1/25)", "equivalent_wavevectors": 2, "frequency_cm-1": 19, "speed_km_per_s": 4.3, "lifetime_ps": 260, "percent_of_heat": 1.9}, {"branch": 2, "at": "q = (1/15, 0, 1/25)", "equivalent_wavevectors": 12, "frequency_cm-1": 17, "speed_km_per_s": 2.6, "lifetime_ps": 120, "percent_of_heat": 1.7}, {"branch": 3, "at": "q = (1/15, 0, 1/25)", "equivalent_wavevectors": 12, "frequency_cm-1": 25, "speed_km_per_s": 3.7, "lifetime_ps": 56, "percent_of_heat": 1.6}, {"branch": 3, "at": "q = (1/15, 0, 2/25)", "equivalent_wavevectors": 12, "frequency_cm-1": 40, "speed_km_per_s": 3.9, "lifetime_ps": 47, "percent_of_heat": 1.2}, {"branch": 2, "at": "q = (1/15, 0, 0)", "equivalent_wavevectors": 6, "frequency_cm-1": 11, "speed_km_per_s": 2.0, "lifetime_ps": 200, "percent_of_heat": 1.1}, {"branch": 1, "at": "q = (1/15, 0, 1/25)", "equivalent_wavevectors": 12, "frequency_cm-1": 14, "speed_km_per_s": 2.0, "lifetime_ps": 110, "percent_of_heat": 1.0}, {"branch": 1, "at": "q = (1/15, 0, 0)", "equivalent_wavevectors": 6, "frequency_cm-1": 10, "speed_km_per_s": 2.0, "lifetime_ps": 160, "percent_of_heat": 0.8}], "heat_capacity_weighted_anharmonic_linewidth_percent_of_frequency": 1.4, "cubic_forces_at_classical_thermal_displacements_percent_of_harmonic": 13, "four_phonon_percent_of_heat_carrying_phonons_scattering": 12, "tunnelling_percent_of_conductivity": 1}, "measured": ["Measured on Hf (hexagonal, P63/mmc): thermal conductivity 23 W/(m K).", "Measured on Hf (P63/mmc): thermal conductivity 23.4 W/(m K).", "Measured on Hf (hcp, P63/mmc): thermal conductivity 22.3 W/(m K).", "Measured on Hf (hcp, P63/mmc): thermal conductivity 0.22 W/(cm K) (polycrystal, 295 K).", "Measured on Hf (P63/mmc): thermal conductivity 23 W/(m K) (total, at twice the Debye temperature)."], "ground_state": {"method": "r²SCAN", "program": "dft", "energy_above_hull_meV_per_atom": 34, "magnetic_order": "none"}, "notes_on_the_results": {"notes": ["Its phonons live so long that scattering by electrons, which is left out, may well dominate. So the conductivity may be several times too high, and fall too fast with temperature.", "The conductivity would be 16% higher without four-phonon scattering, and 5% lower in the relaxation-time approximation.", "Our own correction for the longest sound waves, which phono3py's mesh samples poorly, gives 5% of the conductivity.", "A separate calculation of its harmonic spectrum, by frozen waves, found no imaginary mode at its own wavevectors.", "The remaining notes are on the crystal's structure and ground state.", "Another structure of this formula, a measured one (COD 1539076) in space group P6_3/mmc, lies 34 meV per atom below the crystal."]}, "run_times": {"this_property": ["Drawing of randomly displaced supercells: 1 s on 4 vCPUs (AMD EPYC).", "r²SCAN single point, 76 runs: from 13 s (18 atoms, 45 k-points) to 1.8 min (30 atoms, 80 k-points) on 16 vCPUs (AMD EPYC), summing to 48 min.", "r²SCAN single point, 6 runs: from 48 s (21 atoms, 3×3×3 k-mesh) to 59 s (18 atoms, 36 k-points) on 4 vCPUs (AMD EPYC), summing to 5.2 min.", "phono3py and FourPhonon, phonon Boltzmann transport with three-phonon scattering and randomly sampled four-phonon processes, after a fit of force constants to given forces (3 atoms, 5,625 three-phonon q-points): 6.6 min on 16 vCPUs (AMD EPYC).", "Together these used 15 vCPU-hours."]}}